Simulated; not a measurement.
{"formula": "YTiMnSi2", "space_group": "I-4m2", "property": "relaxed structure and formation energy", "method": {"name": "r²SCAN", "program": "dft", "known_error": "On magnetic metals in our tests, it missed measured formation enthalpies by 0.08 eV per atom and volumes by 2% on average. Its competing phases and elements may have used any of our builds. Put on one zero, their energies agreed within 0.13 meV per atom in nine of ten, but about one magnetic run in fifty ended in another state."}, "notes": ["A learned potential took the relaxation's first steps, and DFT finished it. No distortion of lower symmetry was looked for, except any that an order of spins or orbitals brings, so the crystal may be unstable against one.", "The hull is built from a list of measured and predicted phases of these elements, in the same method. Most of those were relaxed by a learned potential and then loosely by DFT, which in a few left the potential's cell as it was.", "In our tests the cohesive energies of 22 transition metals missed by 0.4 eV per atom on average, and a compound carries its elements' errors in proportion.", "The states at the Fermi level are averaged over about 0.1 eV.", "Our list of phases has no other structure of this formula, so none was compared.", "r²SCAN can give a metal moments that are too large, or that the real one lacks, and can choose the wrong order."], "structure": {"cell": {"a": 3.976, "c": 11.021}, "sites": [["Y", "2a", 0, 0, 0], ["Ti", "2c", 0, 0.5, 0.25], ["Mn", "2d", 0, 0.5, 0.75], ["Si", "4e", 0, 0, 0.3914]], "relaxed_in": "r²SCAN", "before_relaxation": {"source": "a calculated one from the Alexandria database", "space_group": "I-4m2", "cell": {"a": 3.925, "c": 11.015}, "sites": [["Y", "2a", 0, 0, 0], ["Ti", "2c", 0, 0.5, 0.25], ["Mn", "2d", 0, 0.5, 0.75], ["Si", "4e", 0, 0, 0.3904]]}}, "values": {"formation_energy_eV_per_atom": -0.701, "energy_above_hull_meV_per_atom": 59, "cohesive_energy_eV_per_atom": 4.97, "band_gap_eV": 0.0, "states_at_fermi_level_per_eV_per_atom": 0.53, "unenhanced_sommerfeld_coefficient_mJ_per_K2_per_mol_of_atoms": 1.24, "density_g_per_cm3": 4.73, "volume_Å3_per_atom": 17.42, "magnetic_order": "ferrimagnetic", "kind_of_order_is_decided_in_this_method": true, "net_moment_μB_per_formula_unit": 1.7, "dimensions_of_bonding": 3, "is_polar": false, "nearest_neighbours_Å": {"Si–Si": 2.39, "Mn–Si": 2.53, "Ti–Si": 2.53, "Y–Si": 3.06}, "neighbours": {"Y": "8 Si at 3.06 Å, 4 Ti at 3.40 Å and 4 Mn at 3.40 Å", "Ti": "4 Si at 2.53 Å, 4 Mn at 2.81 Å and 4 Y at 3.40 Å", "Mn": "4 Si at 2.53 Å, 4 Ti at 2.81 Å and 4 Y at 3.40 Å", "Si": "1 Si at 2.39 Å, 2 Ti at 2.53 Å, 2 Mn at 2.53 Å and 4 Y at 3.06 Å"}, "shortest_distances_of_other_pairs_Å": {"Y–Y": 3.98, "Ti–Ti": 3.98, "Mn–Mn": 3.98}, "lowest_mixture_of_other_formulas": [{"formula": "TiMnSi", "space_group": "P-62m", "share_of_atoms": 0.6, "formation_energy_eV_per_atom": -0.667, "structure_is_by_analogy": true}, {"formula": "YSi", "space_group": "Cmcm", "share_of_atoms": 0.4, "formation_energy_eV_per_atom": -0.9, "structure_is_from": "the Materials Project"}], "energy_above_that_mixture_meV_per_atom": 59}, "notes_on_the_results": {"notes": ["The formation energy is relative to hcp Y (ferromagnetic in r²SCAN, unlike the real metal; the moments lower that metal by about 40 meV per Y atom), ω-Ti (lower in r²SCAN than its usual form), antiferromagnetic δ-Mn (lower in r²SCAN than its usual form) and diamond Si."]}, "run_times": {"relaxation_and_ground_state": ["The learned potential PET-OMat, first guess at the structure, which DFT may not use (5 atoms): 17 s on 4 vCPUs (Intel Xeon).", "r²SCAN single point, 2 runs (5 atoms, spin-polarised): 24 s (100 k-points) and 36 s (512 k-points, light settings) on 4 vCPUs (Intel Xeon).", "r²SCAN relaxation (5 atoms, 512 k-points, spin-polarised, 6 steps): 59 s on 4 vCPUs (Intel Xeon).", "r²SCAN relaxation, 2 runs (spin-polarised): 11 s (10 atoms, 256 k-points, 6 steps) and 20 s (20 atoms, 128 k-points, 5 steps) on 16 vCPUs (AMD EPYC).", "r²SCAN single point, 6 runs (spin-polarised): from 15 s (5 atoms, 512 k-points, light settings) to 55 s (5 atoms, 1,568 k-points) on 4 vCPUs (Intel Xeon), summing to 3.3 min.", "r²SCAN single point, 4 runs (spin-polarised): from 9 s (20 atoms, 128 k-points, light settings) to 35 s (20 atoms, 392 k-points) on 16 vCPUs, summing to 82 s.", "r²SCAN single point with band energies (5 atoms, 1,568 k-points, bands at 210 k-points, spin-polarised): 20 s on 16 vCPUs (Intel Xeon).", "Together these used 58 vCPU-minutes."]}}